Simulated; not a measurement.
{"material": "amorphous SiO₂/largely crystalline HfO₂ with an oxide layer of 75% W and 25% Lu", "family": "dipole layers between amorphous silica and largely crystalline hafnia", "design": {"dopant": "Lu", "codopant": "W", "share": 75}, "added_cations_1e14_per_cm2": {"Lu": 1.81, "W": 5.44}, "method": "Learned potentials made this structure. NEP89 quenched the two films, and PET-MAD relaxed them, and then, with every mass set to 25 u, melted the middle of the stack at 5000 K, held it at 3200 K for 4.5 ps, cooled it to 1400 K in 9 ps and then to 100 K, and relaxed it. r²SCAN at 500 eV (PAW, Γ point, dipole correction) then relaxed it for up to 12 steps, towards 0.12 eV/Å. Atoms tagged 0 stayed where the potentials put them, and those tagged 2 moved as one body. The undoped stacks' and crystalline oxides' values were calculated beforehand in the DFT code, with the same PAW files. A threshold shift is the vacuum step of a blank, which is the same stack with a layer of HfO₂, less this stack's.", "check_against_measurements": "This method missed its check: for six elements, differences between mean shifts were 0.32 V off, where 0.25 was allowed and predicting no change gives 0.44. That supports a large change's direction, and not its size. The other quantities are unchecked. No measured shift was compared for Lu. No measured shift was compared for W.", "limits": "There is no silicon channel, gate metal or fixed charge, and the layer was put at the interface by hand. The potentials have no explicit long-range electrostatics. PET-MAD's energies favour large dipoles more than r²SCAN's do, so it probably exaggerates differences between layers. The slab's free faces can set its gap. The melt's height is fixed by an assumed volume for each oxide, which the added thickness mostly repeats.", "note": "This is one small glass. Its step scatters from glass to glass by 0.6 to 1.2 V, depending on the layer, so only the mean of many is a prediction. A state's shares are as the DFT code divides it among the atoms, and another division would give other shares.", "zero_of_the_shifts": "The blank only adds HfO₂ to HfO₂, which should shift nothing, yet its vacuum step lies 0.26 ± 0.05 V from that of the stack with no layer, for an unknown cause. So the zero of these shifts is unsure by about that much, and those from the blank were mostly more negative than the measured ones. This layer's mean shift is negative from the blank and positive from the stack with no layer, so the calculation doesn't show which way it moves a threshold.", "threshold_shift_of_all_cells_V": {"mean": -0.038, "standard_error": 0.074, "cells": 126, "mean_from_the_stack_with_no_layer": 0.243}, "r2SCAN": {"vacuum_step_hafnia_less_silica_eV": -0.596, "slab_gap_eV": 2.639, "highest_filled_state_shares": {"Si": 0.0, "O": 0.95, "Hf": 0.04, "W": 0.0, "Lu": 0.0}, "lowest_empty_state_shares": {"Si": 0.03, "O": 0.37, "Hf": 0.01, "W": 0.6, "Lu": 0.0}, "threshold_shift_V": -1.03, "largest_force_left_eV_per_angstrom": 0.099, "dopants": {"Lu": {"effective_coordination_number": 5.24, "oxygen_bond_angstrom": 2.189, "share_of_its_oxygens_on_Si": 0.33, "share_of_its_oxygens_on_Hf": 0.25}, "W": {"effective_coordination_number": 4.2, "oxygen_bond_angstrom": 1.8, "share_of_its_oxygens_on_Si": 0.24, "share_of_its_oxygens_on_Hf": 0.36}}, "Si_O_Si_bridges": 44, "oxygens_on_one_Si": 8, "O_O_bonds": 0}, "structure_from_the_learned_potentials": {"cell_angstrom": [10.5, 10.5, 30.0], "elements": "Si Si O O Si O O Si O Si Si Si O O O O Si Si O O O O Si O O O O O Si O Si O O O O O Si O Si O Si O O O O O O O O O Si O Si Si Si Si O Si O O O O O Si Si O O O O O O Si O O O O O O Hf O O O O O Hf O O Hf O Hf O O Hf O O O Hf Hf O Hf Hf O O Hf O O O O Hf Hf O Hf Hf Hf O O O O Hf O O O O O O O Hf O Hf Hf O O Hf O O O O Hf Hf Hf O Hf O O W O O O Lu O O W O W O O O O W W O O O O O W O O Lu O O O O", "tags": "10011110111001011101001010100101101010011100011111101000111000010011101011221221211222222111112112122221121222212121111222111111212221212121112211111111111111111111111111111", "positions_angstrom": [[6.973, 4.858, 13.092], [10.06, 7.42, 6.122], [2.42, 7.739, 7.26], [3.688, 8.156, 9.604], [0.608, 2.468, 12.803], [0.781, 3.551, 9.336], [5.473, 6.238, 10.221], [6.4, 3.985, 6.668], [6.885, 0.594, 10.87], [1.875, 10.368, 11.985], [8.818, 2.553, 14.282], [7.18, 6.887, 5.815], [9.618, 8.591, 7.173], [3.301, 10.06, 12.625], [2.889, 2.609, 8.184], [0.461, 9.285, 9.339], [0.588, 3.858, 10.893], [7.882, 3.702, 9.301], [6.654, 5.325, 5.725], [0.192, 5.386, 11.429], [2.307, 5.9, 5.464], [6.117, 7.909, 5.085], [5.387, 4.676, 10.663], [0.992, 3.598, 6.658], [4.123, 4.07, 9.863], [8.722, 7.001, 5.256], [9.447, 7.507, 10.729], [6.251, 1.048, 8.232], [8.091, 9.01, 7.538], [6.412, 5.519, 14.498], [3.432, 8.661, 8.11], [1.955, 0.534, 10.485], [1.207, 1.01, 12.918], [0.709, 1.144, 8.106], [6.609, 3.702, 10.263], [4.889, 4.062, 7.238], [9.173, 5.946, 11.078], [2.571, 5.163, 7.939], [4.986, 8.916, 5.71], [3.066, 6.236, 11.319], [1.481, 0.017, 9.008], [0.991, 8.975, 11.856], [0.806, 8.001, 5.218], [0.138, 6.085, 6.882], [6.625, 2.439, 6.087], [5.05, 9.18, 14.378], [8.361, 2.127, 9.248], [8.043, 5.772, 12.242], [10.076, 2.731, 11.529], [8.856, 4.884, 9.878], [4.232, 7.181, 10.782], [2.778, 10.134, 8.103], [10.266, 8.922, 10.765], [1.266, 2.675, 7.993], [3.678, 4.028, 8.304], [6.469, 0.862, 6.607], [5.568, 4.614, 12.294], [4.01, 8.711, 13.216], [7.769, 3.51, 13.502], [7.447, 4.266, 7.867], [7.717, 10.283, 6.551], [4.834, 8.659, 7.316], [3.55, 8.438, 5.023], [7.416, 0.763, 9.331], [1.484, 5.181, 6.713], [7.299, 7.582, 7.301], [1.706, 3.57, 12.143], [8.007, 9.763, 8.983], [8.945, 1.114, 13.508], [5.354, 0.035, 5.682], [4.866, 8.099, 11.966], [2.321, 7.546, 5.645], [5.067, 8.893, 20.063], [10.404, 3.847, 21.23], [3.569, 4.315, 24.926], [6.014, 7.809, 24.973], [7.539, 0.932, 21.269], [6.334, 6.057, 23.161], [7.451, 0.809, 23.441], [3.14, 7.265, 18.953], [3.613, 6.054, 22.965], [4.564, 0.097, 18.383], [2.601, 7.868, 21.416], [8.868, 9.557, 22.964], [7.451, 4.308, 23.447], [8.822, 7.81, 24.922], [3.568, 0.81, 24.916], [2.202, 7.806, 23.443], [6.009, 0.805, 24.966], [10.044, 5.787, 21.109], [5.157, 5.647, 20.271], [8.73, 7.209, 16.258], [8.908, 9.355, 20.682], [0.335, 6.066, 14.57], [8.815, 0.811, 24.918], [4.884, 3.949, 16.578], [3.466, 9.654, 20.904], [10.116, 6.057, 24.55], [9.963, 0.714, 20.596], [2.202, 4.308, 23.447], [4.867, 9.555, 24.545], [6.333, 2.559, 23.159], [1.088, 9.558, 23.163], [3.315, 6.079, 20.709], [9.625, 2.774, 18.857], [6.013, 4.304, 24.977], [7.694, 4.305, 21.228], [8.861, 2.562, 22.965], [4.865, 6.056, 24.553], [2.199, 0.809, 23.446], [3.612, 2.565, 22.967], [1.029, 7.789, 19.233], [7.454, 7.807, 23.447], [3.635, 2.483, 20.799], [1.083, 6.057, 23.156], [0.823, 6.845, 17.34], [6.633, 7.356, 18.405], [9.699, 8.728, 18.67], [8.888, 2.667, 20.91], [8.82, 4.315, 24.923], [3.615, 9.555, 22.961], [1.082, 2.558, 23.156], [2.514, 2.302, 19.037], [7.537, 9.803, 19.182], [2.779, 4.236, 21.324], [10.375, 7.97, 20.986], [1.044, 0.976, 19.438], [4.748, 0.745, 21.261], [10.114, 9.557, 24.552], [7.042, 6.182, 20.0], [0.764, 7.805, 24.973], [0.758, 0.809, 24.975], [4.864, 2.558, 24.552], [5.139, 2.51, 19.478], [0.762, 4.305, 24.973], [0.945, 9.722, 14.94], [3.571, 7.808, 24.915], [6.059, 0.619, 19.753], [10.113, 2.558, 24.55], [4.598, 8.405, 18.114], [7.98, 10.043, 15.836], [7.944, 8.68, 17.545], [6.338, 9.556, 23.153], [8.861, 6.059, 22.965], [4.83, 5.348, 15.522], [5.977, 9.067, 16.721], [9.677, 4.501, 16.703], [2.958, 7.676, 13.787], [4.17, 2.056, 17.543], [2.911, 9.042, 16.906], [2.248, 0.95, 21.263], [7.848, 0.038, 12.395], [7.278, 1.762, 18.249], [8.317, 3.067, 17.63], [9.002, 5.995, 19.514], [7.685, 8.917, 12.881], [9.331, 10.165, 11.249], [2.803, 1.281, 15.937], [1.826, 10.328, 16.28], [6.261, 10.293, 15.292], [7.346, 4.42, 18.116], [1.897, 9.656, 19.51], [0.628, 0.452, 17.516], [4.592, 6.744, 16.533], [3.42, 5.033, 14.512], [10.156, 6.136, 16.207], [7.594, 7.751, 21.248], [1.268, 5.973, 20.081], [2.043, 5.976, 13.093], [5.589, 1.197, 16.048], [10.385, 3.036, 14.146], [6.517, 0.652, 13.594], [8.341, 2.468, 15.822]]}, "structure_after_r2SCAN": {"cell_angstrom": [10.5, 10.5, 30.0], "elements": "Si Si O O Si O O Si O Si Si Si O O O O Si Si O O O O Si O O O O O Si O Si O O O O O Si O Si O Si O O O O O O O O O Si O Si Si Si Si O Si O O O O O Si Si O O O O O O Si O O O O O O Hf O O O O O Hf O O Hf O Hf O O Hf O O O Hf Hf O Hf Hf O O Hf O O O O Hf Hf O Hf Hf Hf O O O O Hf O O O O O O O Hf O Hf Hf O O Hf O O O O Hf Hf Hf O Hf O O W O O O Lu O O W O W O O O O W W O O O O O W O O Lu O O O O", "tags": "10011110111001011101001010100101101010011100011111101000111000010011101011221221211222222111112112122221121222212121111222111111212221212121112211111111111111111111111111111", "positions_angstrom": [[6.98, 4.82, 13.091], [10.06, 7.42, 6.122], [2.42, 7.739, 7.26], [3.678, 8.134, 9.592], [0.61, 2.435, 12.794], [0.781, 3.559, 9.33], [5.464, 6.197, 10.176], [6.4, 3.985, 6.668], [6.866, 0.592, 10.865], [1.879, 10.34, 11.97], [8.812, 2.49, 14.258], [7.18, 6.887, 5.815], [9.618, 8.591, 7.173], [3.309, 9.999, 12.579], [2.889, 2.609, 8.184], [0.456, 9.275, 9.321], [0.583, 3.841, 10.893], [7.875, 3.682, 9.298], [6.654, 5.325, 5.725], [0.172, 5.365, 11.421], [2.307, 5.9, 5.464], [6.117, 7.909, 5.085], [5.383, 4.644, 10.65], [0.992, 3.598, 6.658], [4.11, 4.043, 9.86], [8.722, 7.001, 5.256], [9.442, 7.495, 10.711], [6.251, 1.048, 8.232], [8.091, 9.01, 7.538], [6.386, 5.421, 14.51], [3.432, 8.661, 8.11], [1.955, 0.521, 10.474], [1.242, 0.993, 12.908], [0.709, 1.144, 8.106], [6.586, 3.656, 10.231], [4.889, 4.062, 7.238], [9.156, 5.94, 11.079], [2.571, 5.163, 7.939], [4.986, 8.916, 5.71], [3.052, 6.189, 11.281], [1.473, 0.011, 9.005], [0.986, 8.958, 11.831], [0.806, 8.001, 5.218], [0.138, 6.085, 6.882], [6.625, 2.439, 6.087], [5.062, 9.105, 14.31], [8.37, 2.114, 9.235], [8.037, 5.764, 12.252], [10.083, 2.699, 11.514], [8.831, 4.874, 9.882], [4.221, 7.13, 10.748], [2.778, 10.134, 8.103], [10.256, 8.919, 10.752], [1.266, 2.675, 7.993], [3.678, 4.028, 8.304], [6.469, 0.862, 6.607], [5.589, 4.587, 12.27], [4.01, 8.65, 13.173], [7.8, 3.479, 13.463], [7.447, 4.266, 7.867], [7.717, 10.283, 6.551], [4.834, 8.659, 7.316], [3.55, 8.438, 5.023], [7.411, 0.758, 9.34], [1.484, 5.181, 6.713], [7.299, 7.582, 7.301], [1.698, 3.554, 12.135], [7.998, 9.755, 8.979], [8.957, 1.067, 13.466], [5.354, 0.035, 5.682], [4.867, 8.028, 11.932], [2.321, 7.546, 5.645], [4.875, 8.785, 20.004], [10.178, 3.693, 21.222], [3.334, 4.133, 24.866], [5.78, 7.627, 24.913], [7.336, 0.75, 21.224], [6.099, 5.875, 23.101], [7.216, 0.627, 23.381], [2.984, 7.143, 18.911], [3.378, 5.872, 22.905], [4.439, -0.051, 18.272], [2.367, 7.704, 21.335], [8.633, 9.375, 22.904], [7.217, 4.126, 23.387], [8.587, 7.627, 24.862], [3.333, 0.628, 24.856], [1.968, 7.624, 23.383], [5.774, 0.622, 24.906], [9.868, 5.638, 21.078], [4.942, 5.446, 20.178], [8.615, 7.05, 16.206], [8.713, 9.194, 20.646], [0.291, 5.974, 14.541], [8.581, 0.629, 24.858], [4.794, 3.805, 16.523], [3.254, 9.497, 20.85], [9.881, 5.875, 24.49], [9.76, 0.55, 20.528], [1.968, 4.126, 23.387], [4.633, 9.373, 24.485], [6.098, 2.377, 23.099], [0.853, 9.376, 23.103], [3.117, 5.907, 20.657], [9.551, 2.642, 18.816], [5.778, 4.122, 24.917], [7.443, 4.101, 21.167], [8.627, 2.38, 22.905], [4.63, 5.874, 24.493], [1.964, 0.627, 23.385], [3.378, 2.383, 22.906], [0.871, 7.649, 19.226], [7.219, 7.625, 23.386], [3.444, 2.322, 20.74], [0.849, 5.874, 23.096], [0.696, 6.732, 17.316], [6.459, 7.193, 18.365], [9.53, 8.553, 18.656], [8.686, 2.504, 20.86], [8.585, 4.133, 24.863], [3.381, 9.373, 22.9], [0.848, 2.376, 23.096], [2.351, 2.118, 18.964], [7.36, 9.633, 19.134], [2.572, 4.059, 21.258], [10.182, 7.805, 20.966], [0.84, 0.841, 19.365], [4.533, 0.583, 21.206], [9.88, 9.374, 24.492], [6.836, 6.01, 19.967], [0.53, 7.623, 24.913], [0.524, 0.627, 24.914], [4.63, 2.375, 24.492], [4.973, 2.337, 19.426], [0.528, 4.123, 24.913], [0.853, 9.616, 14.828], [3.337, 7.626, 24.855], [5.874, 0.447, 19.718], [9.879, 2.376, 24.49], [4.444, 8.271, 18.054], [7.935, 9.915, 15.861], [7.807, 8.498, 17.526], [6.104, 9.374, 23.093], [8.627, 5.877, 22.904], [4.774, 5.214, 15.481], [5.867, 8.933, 16.666], [9.611, 4.369, 16.667], [2.958, 7.623, 13.76], [4.032, 1.919, 17.485], [2.776, 8.891, 16.822], [2.03, 0.796, 21.196], [7.821, -0.008, 12.393], [7.205, 1.622, 18.263], [8.23, 2.912, 17.592], [8.8, 5.83, 19.502], [7.678, 8.857, 12.835], [9.319, 10.156, 11.227], [2.684, 1.136, 15.889], [1.692, 10.185, 16.211], [6.232, 10.181, 15.301], [7.251, 4.269, 18.037], [1.718, 9.526, 19.433], [0.468, 0.284, 17.438], [4.476, 6.596, 16.488], [3.398, 4.926, 14.418], [10.063, 6.009, 16.166], [7.371, 7.584, 21.191], [1.084, 5.807, 20.017], [2.007, 5.941, 13.082], [5.536, 1.085, 16.043], [10.381, 2.976, 14.142], [6.518, 0.592, 13.592], [8.283, 2.341, 15.772]]}, "run_times": ["melt and quench of 2 cells with the learned potential PET-MAD, 64 runs (173 atoms): 2,756 to 6,761 s each on 4 vCPUs (AMD EPYC, Intel Xeon).", "r²SCAN relaxation, 127 runs (173 atoms): 136 to 1,190 s each on 16 vCPUs (AMD EPYC, Intel Xeon).", "HSE06 single point, 4 runs (173 atoms): 491 to 932 s each on 16 vCPUs (AMD EPYC, Intel Xeon)."]}